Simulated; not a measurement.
{"formula": "Rb2TlAsF6", "space_group": "R3", "property": "relaxed structure and formation energy", "method": {"name": "r²SCAN", "program": "our DFT code", "known_error": "On oxides and halides in our tests, it missed measured formation enthalpies by 0.07 eV per atom and volumes by 1% on average. Its competing phases and elements may have used any of our builds. Put on one zero, their energies agreed within 0.13 meV per atom in nine of ten, but about one magnetic run in fifty ended in another state."}, "notes": ["A learned potential took the relaxation's first steps, and DFT finished it. No distortion of lower symmetry was looked for, except any that an order of spins or orbitals brings, so the crystal may be unstable against one.", "The values with spin–orbit coupling rest on a further run, with no atom moved. All the others leave it out. In our tests on six compounds, our DFT code and VASP differed by 0.01 eV per atom on average in the coupling's effect on the formation energy.", "The hull is built from a list of measured and predicted phases of these elements, in the same method. Most of those were relaxed by a learned potential and then loosely by DFT, which in a few left the potential's cell as it was.", "Without spin–orbit coupling, which lowers free atoms of Tl, Pb, Bi and Po, the cohesive energy is too high.", "A label such as Rb1 counts that element's sites, in the structure's order.", "The formation energy is relative to bcc Rb, hcp Tl, black As (not its usual form) and F₂ molecules.", "Without spin–orbit coupling, the gap in r²SCAN of a halide of Tl or Pb is typically about 10% too narrow.", "With spin–orbit coupling a gap in r²SCAN is usually too narrow, so it needn't be nearer the real one than the gap without."], "structure": {"cell": {"a": 6.772, "c": 14.969}, "sites": [["Rb", "3a", 0, 0, 0], ["Rb", "3a", 0, 0, 0.4942], ["Tl", "3a", 0, 0, 0.2506], ["As", "3a", 0, 0, 0.7452], ["F", "9b", 0.023, 0.4149, 0.0194], ["F", "9b", 0.0438, 0.8116, 0.8193]], "relaxed_in": "r²SCAN", "before_relaxation": {"source": "a calculated one from the Open Quantum Materials Database", "space_group": "R3", "cell": {"a": 6.59, "c": 14.55}, "sites": [["Rb", "3a", 0, 0, 0], ["Rb", "3a", 0, 0, 0.4992], ["Tl", "3a", 0, 0, 0.2427], ["As", "3a", 0, 0, 0.7458], ["F", "9b", 0.0053, 0.4106, 0.0165], ["F", "9b", 0.044, 0.7976, 0.8268]]}}, "values": {"formation_energy_eV_per_atom": -2.467, "energy_above_hull_meV_per_atom": 59, "cohesive_energy_eV_per_atom": 3.64, "band_gap_eV": 4.55, "gap_is_direct": false, "least_direct_gap_eV": 4.86, "density_g_per_cm3": 4.73, "volume_Å3_per_atom": 19.82, "magnetic_order": "none", "formation_energy_with_spin_orbit_eV_per_atom": -2.45, "band_gap_with_spin_orbit_eV": 4.36, "least_direct_gap_with_spin_orbit_eV": 4.41, "dimensions_of_bonding": 3, "is_polar": true, "nearest_neighbours_Å": {"As–F": 1.82, "Tl–F": 2.47, "Rb–F": 2.75}, "neighbours": {"Rb1": "9 F (3 at 2.75, 3 at 3.07 and 3 at 3.46 Å) [3 more F at 4.05 Å]", "Rb2": "9 F (3 at 2.87, 3 at 2.96 and 3 at 3.61 Å) [3 more F at 3.92 Å]", "Tl": "3 F at 2.47 Å [TlF₃ trigonal pyramid]", "As": "6 F (3 at 1.82 and 3 at 2.36 Å) [AsF₃ trigonal pyramid]", "F1": "1 As at 2.36 Å, 1 Tl at 2.47 Å and 3 Rb (1 at 2.75, 1 at 2.87 and 1 at 3.61 Å)", "F2": "1 As at 1.82 Å and 3 Rb (1 at 2.96, 1 at 3.07 and 1 at 3.46 Å)"}, "shortest_distances_of_other_pairs_Å": {"Rb–Tl": 3.65, "Rb–As": 3.76}, "lowest_mixture_of_other_formulas": [{"formula": "Rb2AsF5", "space_group": "Cmcm", "share_of_atoms": 0.8, "formation_energy_eV_per_atom": -2.688, "structure_is_by_analogy": true}, {"formula": "TlF", "space_group": "Pbcm", "share_of_atoms": 0.2, "formation_energy_eV_per_atom": -1.882, "structure_is_from": "the Materials Project"}], "energy_above_that_mixture_meV_per_atom": 59}, "notes_on_the_results": {"notes": ["Through its 3 F, Tl shares corners with 3 As. Through its 6 F, As shares corners with 3 Tl. That count leaves out Rb.", "Another structure of this formula, one from the Materials Project in space group Fm-3m, lies 62 meV per atom above the crystal.", "No moments survive from a start with parallel spins.", "The band gap is indirect, from Γ to the zone-boundary point k = (0, 0.5, 1). The least direct gap lies at Γ. Here k is in the reciprocal axes of the conventional cell."]}, "run_times": {"relaxation_and_ground_state": ["The learned potential PET-MAD, first guess at the structure, which DFT may not use (10 atoms): 10 s on 4 vCPUs (AMD EPYC).", "Our DFT code, r²SCAN single point, 3 runs (10 atoms): from 6 s (3×3×3 k-mesh) to 21 s (6×6×6 k-mesh) on 4 vCPUs (Intel Xeon), summing to 44 s.", "Our DFT code, r²SCAN relaxation (10 atoms, 4×4×4 k-mesh, 7 steps): 16 s on 4 vCPUs (Intel Xeon).", "Our DFT code, r²SCAN single point with band energies, 2 runs (10 atoms, 4×4×4 k-mesh): 13 s (bands at 25 k-points) and 25 s (bands at 80 k-points) on 4 vCPUs (Intel Xeon).", "Our DFT code, r²SCAN+SOC single point with band energies (10 atoms, 3×3×3 k-mesh, bands at 9 k-points): 18 s on 4 vCPUs (Intel Xeon).", "Our DFT code, r²SCAN+SOC single point with band energies (10 atoms, 3×3×3 k-mesh, with a search for the band edges over many further k-points): 4 s on 16 vCPUs (AMD EPYC).", "Together these used 9.5 vCPU-minutes."]}}